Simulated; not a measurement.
{"formula": "TlMnIBr2", "space_group": "P2_1/m", "property": "electric field gradients and quadrupole couplings", "method": {"name": "r²SCAN+U+rVV10 (U = 1.7 eV on Mn)", "program": "dft", "known_error": "In our tests on 74 crystals, none a known magnet or with a U, 83 quadrupole couplings lay typically 10% from the measured ones, but small ones can be far off, and in four salts with nearly degenerate d orbitals Fe's Mössbauer splittings were mostly 1.6 to 3 times too large."}, "notes": ["The gradients are for atoms at rest. Vzz is the tensor's principal value of largest size. A coupling is the size of eQVzz/h, for the isotope's tabulated quadrupole moment Q (Stone, IAEA, INDC(NDS)-0833, 2021). A site's number counts its element's sites in the structure's order.", "Spin–orbit coupling is left out, which can move the gradients at and beside Tl and I. In our tests it moved some heavy elements' by next to nothing, and Bi's in Bi₂Se₃ by over half.", "We haven't compared a gradient at Tl with measurement, so the known error doesn't cover it.", "The gradients are those of the magnetic state, whose order, uneven filling of the orbitals or slight distortion can give a site a gradient or an asymmetry that the structure's symmetry forbids. Where it makes a site's atoms differ, the largest is given. An NQR line leaves out the hyperfine field of that order, which would split it.", "The remaining notes are on the crystal's structure and ground state.", "In our tests on five chlorides and bromides, the gap in r²SCAN with a U was up to 1.5 eV too narrow.", "With spin–orbit coupling a gap in r²SCAN+U+rVV10 is usually too narrow, so it needn't be nearer the real one than the gap without.", "r²SCAN+U+rVV10 can choose the wrong magnetic order, or give one to a crystal that really has none."], "caution": "Some of these results are doubtful; see the notes after them.", "structure": {"cell": {"a": 8.03, "b": 5.661, "c": 7.437, "beta": 82.37}, "sites": [["Tl", "2e", 0.1045, 0.25, 0.3045], ["Mn", "2e", 0.461, 0.25, 0.8171], ["I", "2e", 0.126, 0.25, 0.8109], ["Br", "2e", 0.5263, 0.25, 0.1461], ["Br", "2e", 0.7072, 0.25, 0.5786]], "relaxed_in": "r²SCAN+U+rVV10 (U = 1.7 eV on Mn)", "starting_structure": "a calculated one from the Alexandria database"}, "values": {"sites": {"Tl": {"Vzz_1e21_V_per_m2": 5.61, "asymmetry": 0.63}, "Mn": {"Vzz_1e21_V_per_m2": 4.99, "asymmetry": 0.97, "isotope": "55Mn", "quadrupole_coupling_size_MHz": 39.9, "highest_NQR_line_MHz": 10.6}, "I": {"Vzz_1e21_V_per_m2": 20.2, "asymmetry": 0.43, "isotope": "127I", "quadrupole_coupling_size_MHz": 335, "highest_NQR_line_MHz": 97.3}, "Br1": {"Vzz_1e21_V_per_m2": -12.7, "asymmetry": 0.32, "Vzz_axis": "at 90° to its shortest bond (to Mn)", "isotope": "79Br", "quadrupole_coupling_size_MHz": 94.4, "highest_NQR_line_MHz": 48.0}, "Br2": {"Vzz_1e21_V_per_m2": 16.3, "asymmetry": 0.23, "Vzz_axis": "towards a neighbouring Mn", "isotope": "79Br", "quadrupole_coupling_size_MHz": 121, "highest_NQR_line_MHz": 61.2}}}, "ground_state": {"method": "r²SCAN+U+rVV10", "program": "dft", "energy_above_hull_meV_per_atom": 70, "magnetic_order": "antiferromagnetic"}, "notes_on_the_results": {"notes": ["By Löwdin's projections, Br1's p orbital along the axis of Vzz holds 1.89 electrons, and the two across it 1.84 each on average; Br2's p orbital along the axis of Vzz holds 1.76 electrons, and the two across it 1.88 each on average. These counts move charge from anions to cations, so they compare only between sites with like neighbours, and to about 0.03 electron. In our tests an imbalance of under 0.2 electron followed the gradient poorly.", "Where the asymmetry is near 1, Vzz's sign and axis say little.", "The remaining notes are on the crystal's structure and ground state.", "The crystal's relaxation moved far from the starting structure.", "In rougher runs, whose k-points may differ, another magnetic order lies only 0.2 meV per Mn above the one that is given, and has a gap in r²SCAN+U+rVV10 that is about 0.4 eV wider."]}, "run_times": {"this_property": ["r²SCAN+U+rVV10 single point with electric field gradients (20 atoms, 60 k-points, spin-polarised): 23 s on 16 vCPUs (AMD EPYC).", "r²SCAN+U+rVV10 single point (20 atoms, 60 k-points, spin-polarised): 31 s on 16 vCPUs (AMD EPYC).", "Together these used 14 vCPU-minutes."]}}